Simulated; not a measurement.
{"material": "amorphous SiO₂/largely crystalline HfO₂ with an oxide layer of 75% Y and 25% Tl", "family": "dipole layers between amorphous silica and largely crystalline hafnia", "design": {"dopant": "Tl", "codopant": "Y", "share": 75}, "added_cations_1e14_per_cm2": {"Tl": 1.81, "Y": 5.44}, "method": "Learned potentials made this structure. NEP89 quenched the two films, and PET-MAD relaxed them, and then, with every mass set to 25 u, melted the middle of the stack at 5000 K, held it at 3200 K for 4.5 ps, cooled it to 1400 K in 9 ps and then to 100 K, and relaxed it. r²SCAN at 500 eV (PAW, Γ point, dipole correction) then relaxed it for up to 12 steps, towards 0.12 eV/Å. Atoms tagged 0 stayed where the potentials put them, and those tagged 2 moved as one body. The undoped stacks' and crystalline oxides' values were calculated beforehand in the DFT code, with the same PAW files. A threshold shift is the vacuum step of a blank, which is the same stack with a layer of HfO₂, less this stack's.", "check_against_measurements": "This method missed its check: for six elements, differences between mean shifts were 0.32 V off, where 0.25 was allowed and predicting no change gives 0.44. That supports a large change's direction, and not its size. The other quantities are unchecked. No measured shift was compared for Tl. Measured with Y alone, in other stacks: −0.14 V for 0.1 nm of its oxide, and −0.22 V for 0.7 nm (Zheng et al., IEEE Transactions on Electron Devices, 2022).", "limits": "There is no silicon channel, gate metal or fixed charge, and the layer was put at the interface by hand. The potentials have no explicit long-range electrostatics. PET-MAD's energies favour large dipoles more than r²SCAN's do, so it probably exaggerates differences between layers. The slab's free faces can set its gap. The melt's height is fixed by an assumed volume for each oxide, which the added thickness mostly repeats.", "note": "This is one small glass. Its step scatters from glass to glass by 0.6 to 1.2 V, depending on the layer, so only the mean of many is a prediction. A state's shares are as the DFT code divides it among the atoms, and another division would give other shares.", "zero_of_the_shifts": "The blank only adds HfO₂ to HfO₂, which should shift nothing, yet its vacuum step lies 0.26 ± 0.05 V from that of the stack with no layer, for an unknown cause. So the zero of these shifts is unsure by about that much, and those from the blank were mostly more negative than the measured ones.", "threshold_shift_of_all_cells_V": {"mean": -0.614, "standard_error": 0.071, "cells": 126, "mean_from_the_stack_with_no_layer": -0.345}, "r2SCAN": {"vacuum_step_hafnia_less_silica_eV": -0.732, "slab_gap_eV": 4.516, "highest_filled_state_shares": {"O": 0.95, "Si": 0.0, "Hf": 0.05, "Y": 0.0, "Tl": 0.0}, "lowest_empty_state_shares": {"O": 0.44, "Si": 0.02, "Hf": 0.04, "Y": 0.07, "Tl": 0.43}, "threshold_shift_V": -1.109, "largest_force_left_eV_per_angstrom": 0.083, "dopants": {"Tl": {"effective_coordination_number": 5.85, "oxygen_bond_angstrom": 2.839, "share_of_its_oxygens_on_Si": 0.77, "share_of_its_oxygens_on_Hf": 0.38}, "Y": {"effective_coordination_number": 5.52, "oxygen_bond_angstrom": 2.256, "share_of_its_oxygens_on_Si": 0.42, "share_of_its_oxygens_on_Hf": 0.62}}, "Si_O_Si_bridges": 42, "oxygens_on_one_Si": 12, "O_O_bonds": 0}, "structure_from_the_learned_potentials": {"cell_angstrom": [10.5, 10.5, 29.0], "elements": "O Si O Si O O Si Si O Si O Si O O O O Si O O O O Si Si O O O Si O O O O O Si O O O O Si O O O O Si O O Si Si Si O O O Si O O Si O O O O O O Si Si O O O O O Si Si Si Si O Hf O O Hf O O O Hf Hf O O O Hf O Hf O Hf O O Hf O O O O Hf O O O O O Hf Hf O O Hf Hf O O Hf Hf O Hf O O Hf O O O O O O O O Hf O Hf O Hf O O O O O O Hf O O O Hf Hf Hf O Y Tl Y Y Tl Y O Y O O Y O O O O O O", "tags": "001110000111110001010111100110010101011101101011111100110110000000000011112222222112121111212222121111112121222222222121111222211122121211112111111111111111111111", "positions_angstrom": [[10.264, 2.8, 5.435], [2.263, 7.018, 6.979], [4.346, 3.108, 13.204], [7.376, 2.195, 10.498], [3.879, 7.073, 10.869], [3.798, 2.827, 8.224], [10.419, 5.594, 7.474], [8.931, 3.667, 5.943], [3.517, 6.931, 5.976], [4.921, 8.033, 11.618], [6.152, 3.028, 9.755], [4.517, 2.775, 9.715], [7.55, 5.069, 12.433], [1.324, 3.991, 16.032], [2.628, 7.058, 8.559], [5.298, 7.05, 7.8], [6.586, 6.3, 8.392], [0.772, 0.472, 10.732], [7.691, 7.498, 8.457], [8.748, 6.714, 10.738], [1.378, 5.684, 6.796], [1.642, 0.895, 12.028], [2.26, 5.003, 15.115], [8.869, 2.578, 9.868], [1.958, 2.481, 11.972], [4.754, 1.205, 6.283], [3.985, 2.627, 6.62], [5.263, 9.278, 10.674], [0.662, 0.625, 13.244], [5.816, 10.239, 8.253], [1.142, 0.468, 6.065], [10.178, 1.11, 15.496], [9.658, 3.0, 8.505], [4.162, 2.396, 19.011], [2.437, 2.69, 6.071], [5.155, 0.366, 13.862], [10.167, 6.987, 8.251], [7.279, 6.168, 11.27], [3.747, 3.768, 10.771], [7.093, 0.616, 10.222], [7.506, 3.908, 5.157], [1.647, 8.498, 10.61], [5.627, 0.076, 9.817], [3.308, 9.922, 7.375], [9.551, 5.746, 14.007], [5.055, 7.336, 6.213], [0.632, 9.58, 9.946], [9.068, 7.543, 9.33], [6.493, 5.725, 9.916], [7.396, 2.332, 12.093], [9.62, 8.958, 9.891], [3.128, 3.569, 12.322], [1.452, 8.335, 6.471], [1.031, 9.946, 8.471], [2.395, 7.071, 10.174], [4.455, 1.179, 10.094], [5.306, 8.948, 5.989], [1.49, 6.005, 10.936], [3.022, 0.074, 12.183], [5.923, 6.235, 5.347], [10.247, 4.506, 8.657], [1.723, 9.815, 7.05], [6.281, 4.722, 5.918], [6.855, 5.044, 7.408], [4.933, 3.802, 5.99], [8.547, 2.899, 7.326], [9.44, 5.187, 6.253], [0.447, 2.175, 7.92], [0.943, 2.064, 6.35], [4.836, 10.209, 6.947], [3.833, 10.026, 13.466], [8.048, 5.135, 14.034], [9.333, 3.099, 17.822], [0.879, 9.051, 18.642], [0.687, 6.331, 23.779], [0.682, 8.772, 23.841], [9.437, 2.384, 23.418], [2.433, 6.38, 21.821], [4.183, 6.33, 23.778], [2.434, 1.132, 21.837], [2.433, 7.626, 23.41], [4.228, 3.986, 17.48], [0.371, 9.018, 16.672], [9.434, 9.105, 22.028], [9.299, 8.363, 18.873], [5.936, 2.384, 23.419], [5.643, 5.321, 17.857], [5.906, 1.365, 19.753], [7.685, 10.467, 20.138], [5.818, 6.219, 19.739], [5.931, 6.384, 21.82], [4.224, 5.025, 20.223], [0.686, 4.967, 22.303], [2.434, 3.85, 22.021], [7.685, 8.773, 23.843], [0.685, 3.529, 23.837], [8.01, 3.621, 14.724], [9.434, 7.628, 23.411], [2.868, 10.115, 14.787], [4.198, 0.074, 20.253], [5.96, 0.161, 18.133], [7.753, 5.615, 20.126], [2.514, 4.834, 18.276], [9.592, 6.508, 19.714], [4.184, 10.219, 22.319], [0.82, 7.605, 20.092], [9.437, 6.38, 21.824], [2.508, 6.372, 19.7], [7.686, 10.22, 22.321], [5.936, 3.855, 22.024], [7.686, 1.087, 23.796], [2.435, 2.382, 23.419], [0.684, 10.219, 22.32], [9.438, 3.85, 22.019], [7.688, 4.967, 22.3], [0.688, 1.085, 23.795], [4.182, 8.771, 23.839], [9.243, 1.613, 19.574], [4.186, 1.085, 23.794], [8.871, 0.581, 17.87], [0.658, 0.016, 20.121], [1.469, 6.416, 14.993], [7.505, 2.535, 19.726], [5.936, 9.109, 22.031], [7.688, 3.529, 23.834], [5.935, 1.136, 21.837], [5.934, 7.627, 23.41], [4.837, 2.611, 16.216], [0.817, 10.048, 14.953], [2.447, 10.486, 18.193], [4.184, 4.966, 22.302], [2.433, 9.105, 22.028], [6.371, 7.855, 18.602], [9.435, 1.131, 21.838], [2.413, 7.786, 18.221], [7.683, 6.332, 23.774], [7.905, 8.368, 16.403], [2.446, 1.291, 19.686], [0.58, 5.086, 20.063], [10.041, 5.889, 17.761], [4.184, 3.528, 23.835], [8.699, 1.98, 16.273], [7.713, 9.366, 18.18], [0.604, 4.148, 17.984], [3.733, 5.118, 15.781], [4.23, 9.029, 18.576], [7.676, 9.388, 13.891], [9.87, 7.198, 15.913], [4.947, 0.452, 16.116], [9.896, 2.966, 12.722], [0.758, 6.606, 12.914], [0.835, 2.465, 19.251], [6.171, 2.434, 13.906], [7.122, 6.144, 14.835], [4.308, 8.512, 13.051], [5.976, 7.028, 16.389], [7.087, 1.067, 15.554], [4.826, 8.788, 16.448], [2.308, 4.664, 13.371], [4.209, 7.486, 20.025], [6.345, 7.313, 11.95], [0.008, 8.466, 14.042]]}, "structure_after_r2SCAN": {"cell_angstrom": [10.5, 10.5, 29.0], "elements": "O Si O Si O O Si Si O Si O Si O O O O Si O O O O Si Si O O O Si O O O O O Si O O O O Si O O O O Si O O Si Si Si O O O Si O O Si O O O O O O Si Si O O O O O Si Si Si Si O Hf O O Hf O O O Hf Hf O O O Hf O Hf O Hf O O Hf O O O O Hf O O O O O Hf Hf O O Hf Hf O O Hf Hf O Hf O O Hf O O O O O O O O Hf O Hf O Hf O O O O O O Hf O O O Hf Hf Hf O Y Tl Y Y Tl Y O Y O O Y O O O O O O", "tags": "001110000111110001010111100110010101011101101011111100110110000000000011112222222112121111212222121111112121222222222121111222211122121211112111111111111111111111", "positions_angstrom": [[10.264, 2.8, 5.435], [2.263, 7.018, 6.979], [4.366, 3.051, 13.079], [7.406, 2.183, 10.47], [3.873, 7.084, 10.875], [3.798, 2.827, 8.224], [10.419, 5.594, 7.474], [8.931, 3.667, 5.943], [3.517, 6.931, 5.976], [4.932, 8.046, 11.599], [6.222, 3.012, 9.665], [4.585, 2.796, 9.671], [7.521, 5.106, 12.46], [1.463, 4.004, 15.815], [2.628, 7.058, 8.559], [5.298, 7.05, 7.8], [6.586, 6.3, 8.392], [0.789, 0.45, 10.704], [7.691, 7.498, 8.457], [8.747, 6.707, 10.721], [1.378, 5.684, 6.796], [1.735, 0.94, 11.919], [2.382, 5.046, 14.926], [8.903, 2.542, 9.856], [2.051, 2.515, 11.746], [4.754, 1.205, 6.283], [3.985, 2.627, 6.62], [5.275, 9.273, 10.636], [0.795, 0.746, 13.172], [5.816, 10.239, 8.253], [1.142, 0.468, 6.065], [10.266, 1.124, 15.355], [9.658, 3.0, 8.505], [4.331, 2.421, 18.718], [2.437, 2.69, 6.071], [5.252, 0.424, 13.724], [10.167, 6.987, 8.251], [7.281, 6.181, 11.266], [3.867, 3.859, 10.678], [7.122, 0.6, 10.225], [7.506, 3.908, 5.157], [1.603, 8.433, 10.616], [5.65, 0.084, 9.815], [3.308, 9.922, 7.375], [9.805, 5.647, 13.71], [5.055, 7.336, 6.213], [0.627, 9.557, 9.941], [9.066, 7.542, 9.325], [6.493, 5.723, 9.915], [7.439, 2.376, 12.046], [9.608, 8.963, 9.875], [3.2, 3.602, 12.187], [1.452, 8.335, 6.471], [1.031, 9.946, 8.471], [2.408, 7.036, 10.149], [4.506, 1.211, 10.089], [5.306, 8.948, 5.989], [1.532, 5.912, 10.827], [3.091, 0.086, 12.076], [5.923, 6.235, 5.347], [10.247, 4.506, 8.657], [1.723, 9.815, 7.05], [6.281, 4.722, 5.918], [6.855, 5.044, 7.408], [4.933, 3.802, 5.99], [8.547, 2.899, 7.326], [9.44, 5.187, 6.253], [0.447, 2.175, 7.92], [0.943, 2.064, 6.35], [4.836, 10.209, 6.947], [3.917, 10.093, 13.376], [8.296, 5.134, 13.94], [9.488, 3.158, 17.643], [1.049, 9.073, 18.406], [0.871, 6.365, 23.515], [0.866, 8.806, 23.576], [9.62, 2.418, 23.154], [2.616, 6.414, 21.556], [4.366, 6.364, 23.513], [2.618, 1.166, 21.572], [2.616, 7.66, 23.145], [4.409, 4.082, 17.257], [0.455, 9.023, 16.482], [9.617, 9.139, 21.763], [9.445, 8.395, 18.671], [6.119, 2.418, 23.154], [5.825, 5.416, 17.572], [6.079, 1.419, 19.514], [7.844, 10.523, 19.907], [6.004, 6.257, 19.475], [6.114, 6.418, 21.555], [4.425, 5.04, 19.934], [0.87, 5.001, 22.038], [2.617, 3.884, 21.757], [7.868, 8.807, 23.578], [0.868, 3.563, 23.573], [8.175, 3.649, 14.631], [9.617, 7.662, 23.146], [2.965, 10.213, 14.696], [4.371, 0.122, 19.994], [6.132, 0.204, 17.908], [7.93, 5.648, 19.868], [2.677, 4.886, 18.017], [9.756, 6.544, 19.456], [4.368, 10.253, 22.054], [0.994, 7.633, 19.843], [9.62, 6.414, 21.559], [2.682, 6.41, 19.439], [7.869, 10.254, 22.056], [6.119, 3.889, 21.759], [7.869, 1.121, 23.531], [2.618, 2.416, 23.154], [0.868, 10.253, 22.055], [9.621, 3.884, 21.755], [7.871, 5.001, 22.036], [0.871, 1.119, 23.531], [4.366, 8.805, 23.574], [9.425, 1.682, 19.358], [4.369, 1.119, 23.53], [9.036, 0.646, 17.681], [0.852, 0.052, 19.864], [1.608, 6.468, 14.842], [7.67, 2.588, 19.498], [6.119, 9.143, 21.767], [7.871, 3.563, 23.569], [6.118, 1.17, 21.572], [6.117, 7.661, 23.145], [5.065, 2.72, 15.989], [0.922, 10.085, 14.817], [2.631, 10.523, 17.921], [4.367, 5.0, 22.038], [2.617, 9.139, 21.763], [6.535, 7.914, 18.355], [9.619, 1.165, 21.573], [2.592, 7.826, 17.978], [7.866, 6.366, 23.509], [8.042, 8.557, 16.17], [2.623, 1.324, 19.421], [0.753, 5.118, 19.799], [10.182, 5.929, 17.509], [4.367, 3.562, 23.57], [8.818, 2.046, 16.106], [7.888, 9.443, 17.979], [0.758, 4.196, 17.759], [3.874, 5.141, 15.543], [4.401, 9.057, 18.354], [7.883, 9.754, 13.652], [9.884, 7.228, 15.671], [5.04, 0.529, 15.978], [10.016, 2.992, 12.533], [0.93, 6.699, 12.78], [1.026, 2.504, 18.997], [6.223, 2.557, 13.854], [7.69, 6.25, 14.907], [4.322, 8.544, 13.018], [6.192, 7.17, 16.167], [7.208, 1.127, 15.376], [4.975, 8.865, 16.217], [2.415, 4.711, 13.203], [4.387, 7.506, 19.786], [6.347, 7.324, 11.941], [0.121, 8.528, 13.854]]}, "run_times": ["melt and quench of 2 cells with the learned potential PET-MAD, 64 runs (162 atoms): 1,993 to 5,493 s each on 4 vCPUs (AMD EPYC, Intel Xeon).", "r²SCAN relaxation, 126 runs (162 atoms): 98 to 1,571 s each on 16 vCPUs (AMD EPYC, Intel Xeon).", "HSE06 single point, 3 runs (162 atoms): 834 to 1,563 s each on 16 vCPUs (Intel Xeon)."]}